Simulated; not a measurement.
{"property": "how strain changes a point defect's energies", "host": "zinc-blende ZnTe", "formula": "ZnTe", "defect": "Ni on a site of Zn", "symbol": "Ni_Zn", "method": "Plane-wave PAW DFT, in a supercell of 256 sites with one k-point away from Γ, Gaussian smearing of 0.01 eV and no symmetry, at 0 K and without vibrations, dispersion or spin–orbit coupling. Each charge starts from its own lowest site, structure and spin, which a search of many sites, rebonded shapes and random moves had found in r²SCAN and HSE06, without strain. HSE06 relaxed the atoms to 0.005 eV/Å without strain, and to 0.01 at each strain of the series. DD-r²SCAN and r²SCAN each moved the atoms again, without strain. Each method has its own lattice and elastic constants, and its cutoff's middle is 390 eV in HSE06, 570 eV in DD-r²SCAN and 570 eV in r²SCAN. DD-r²SCAN is a dielectric-dependent global hybrid on r²SCAN, whose 12.7% of exact exchange is the inverse of r²SCAN's optical permittivity. G₀W₀ gives only the slope of the host's gap, on r²SCAN's orbitals and lattice and among 6×6×6 k-points. Each relaxed cell was searched for lower electronic states, with an open shell's net spin held. A strained one starts from the unstrained structure and magnetic order, so another form may come lower under strain. Dipoles come from the stress less the perfect supercell's, averaged over the defect's own symmetry. Charged formation energies have Kumagai and Oba's correction, with r²SCAN's static permittivity and its slope in the strain. Their dipoles take the band edge's own slope, in place of the program's estimated offset.", "known_error": "Against measurements, and as a share of their mean size, HSE06 missed the volumes of 12 dopants in Si, Ge, GaAs and diamond by 20% on average, the pressure shifts of 16 levels in Si, Ge, GaAs and InP by 19%, and the traceless dipoles of 6 defects in Si and diamond by 26%, with every clear sign right. Most of those levels' shifts are largely the band's own. No other host was checked, and so no oxide or nitride.", "definitions": "Strain and stress are positive in tension. The conventional cell's a lies along x and its b in the plane of x and y, and tensors are listed as xx, yy, zz, yz, xz and xy. The elastic dipole is minus the formation energy's slope in the strain, with the atoms' chemical potentials fixed. The relaxation volume is that energy's slope in the pressure, where 1 Å³ is 6.24 meV/GPa. It's the crystal's change of volume at a fixed number of sites. An atom's listed neighbours are only its nearest, and may leave out bonds that are over about a tenth longer. A charged defect's values depend on where its electrons go, and have the Fermi level tied to the valence band's top unless they name the conduction band. Where a strain splits either edge, dipoles and slopes take its mean, while the series takes the highest valence state and the lowest conduction one. Under biaxial strain the crystal is a film on the named plane with a free face, and under uniaxial stress a bar along the named direction with free sides, both by linear elasticity. Slopes are for the printed orientation under each equivalent plane or direction. The series takes at each sign the one that lowers the energy most, as if the defect could turn. Each charge is oriented and turned by itself, so the difference of two charges' printed slopes needn't be a level's.", "notes": [], "host_crystal": {"space_group": "F-43m", "a_b_c_Å": {"HSE06": [6.146, 6.146, 6.146], "DD-r²SCAN": [6.111, 6.111, 6.111], "r²SCAN": [6.114, 6.114, 6.114]}, "volume_per_atom_Å3": {"HSE06": 29.02, "DD-r²SCAN": 28.53, "r²SCAN": 28.57}, "bulk_modulus_GPa": {"HSE06": 48, "DD-r²SCAN": 51, "r²SCAN": 50}, "elastic_constants_in_HSE06_GPa": {"C11": 69, "C12": 37, "C44": 32}, "band_gap_eV": {"HSE06": 2.16, "DD-r²SCAN": 2.5, "r²SCAN": 1.8}, "gap_under_pressure_meV_per_GPa": {"HSE06": 109.3, "DD-r²SCAN": 105.5, "r²SCAN": 100.9, "G₀W₀": 112.7}, "dipole_to_add_per_unit_charge_for_the_conduction_band_in_HSE06_eV": [5.2, 5.2, 5.2, 0.0, 0.0, 0.0]}, "states": [{"charge": 0, "net_spin_μB": 2, "structure_in_HSE06": {"point_group_within_0.04_Å": "3m", "in_words": "One Ni has 4 Te at 2.62 Å, and lies on a site of Zn, which in the perfect crystal has 4 neighbours at a mean 2.66 Å. The largest moments, in μB, are 1.58 on Ni.", "nearest_atoms_Å": ["Ni 0.00 0.00 0.00", "Te -1.57 -1.57 -1.40", "Te 1.51 1.51 -1.51", "Te 1.40 -1.57 1.57", "Te -1.57 1.40 1.57"]}, "Bader_charges_and_volumes_in_HSE06": "Ni +0.58 e and 16.7 Å³; the perfect host's Te -0.64 e and 41.0 Å³; the perfect host's Zn +0.64 e and 17.0 Å³", "elastic_dipole_eV": {"HSE06": [-1.1, -1.1, -1.1, -0.9, -0.9, 0.9], "DD-r²SCAN": [-1.1, -1.1, -1.1, -0.9, -0.9, 0.9], "r²SCAN": [-1.8, -1.8, -1.8, -1.1, -1.1, 1.1]}, "relaxation_volume_Å3": {"HSE06": -3.6, "DD-r²SCAN": -3.4, "r²SCAN": -5.9}, "slopes_of_the_formation_energy": {"meV_per_%_of_biaxial_strain": {"(0 0 1), (0 1 0), (1 0 0)": {"HSE06": 10, "DD-r²SCAN": 10, "r²SCAN": 17}}, "meV_per_%_of_strain_under_uniaxial_stress": {"[1 1 0], [1 0 -1], [0 1 -1]": {"HSE06": -4, "DD-r²SCAN": -4, "r²SCAN": -2}, "[1 -1 0], [0 1 1], [1 0 1]": {"HSE06": 14, "DD-r²SCAN": 14, "r²SCAN": 19}}}}, {"charge": -1, "net_spin_μB": 1, "structure_in_HSE06": {"point_group_within_0.04_Å": "3m", "in_words": "One Ni has 4 Te at 2.59 to 2.63 Å, and lies on a site of Zn, which in the perfect crystal has 4 neighbours at a mean 2.66 Å. The largest moments, in μB, are 0.96 on Ni.", "nearest_atoms_Å": ["Ni 0.00 0.00 0.00", "Te -1.45 -1.59 -1.45", "Te 1.59 1.45 -1.45", "Te -1.45 1.45 1.59", "Te 1.52 -1.52 1.52"]}, "Bader_charges_and_volumes_in_HSE06": "Ni +0.26 e and 17.6 Å³", "elastic_dipole_eV": {"HSE06": [-2.4, -2.4, -2.4, 0.5, -0.5, 0.5], "DD-r²SCAN": [-2.7, -2.7, -2.7, 0.6, -0.6, 0.6], "r²SCAN": [-3.1, -3.1, -3.1, 0.8, -0.8, 0.8]}, "relaxation_volume_Å3": {"HSE06": -8.2, "DD-r²SCAN": -8.5, "r²SCAN": -10.1}, "relaxation_volume_with_the_Fermi_level_at_the_conduction_band_Å3": {"HSE06": -25.7, "DD-r²SCAN": -25.4, "r²SCAN": -26.2}, "slopes_of_the_formation_energy": {"meV_per_%_of_biaxial_strain": {"(0 0 1), (0 1 0), (1 0 0)": {"HSE06": 23, "DD-r²SCAN": 25, "r²SCAN": 29}}, "meV_per_%_of_strain_under_uniaxial_stress": {"[1 1 0], [1 0 -1], [0 1 1]": {"HSE06": 6, "DD-r²SCAN": 6, "r²SCAN": 6}, "[1 -1 0], [0 1 -1], [1 0 1]": {"HSE06": 17, "DD-r²SCAN": 18, "r²SCAN": 22}}}}], "levels": [{"transition": "(0/-1)", "above_the_valence_band_eV": {"HSE06": 1.03, "DD-r²SCAN": 1.26, "r²SCAN": 0.89}, "growth_of_its_distance_from_the_valence_band_meV_per_GPa": {"HSE06": -29, "DD-r²SCAN": -32, "r²SCAN": -26}, "growth_of_its_distance_from_the_conduction_band_meV_per_GPa": {"HSE06": 138, "DD-r²SCAN": 138, "r²SCAN": 127}}], "agreement_of_the_methods": "Each of the defect's volumes and slopes has 3 methods. Of the 9 that aren't close to zero, they agree on every sign, and their range is a median 21% of the largest size. They agree on the order of the charges' volumes.", "series_in_HSE06": {"hydrostatic_pressure": {"volume_change_%": [-1.5, 0.0, 1.5], "pressure_GPa": [0.74, 0.0, -0.69], "band_gap_eV": [2.234, 2.156, 2.078], "charge_0": {"change_in_formation_energy_meV": [-16, 0, 16], "mean_distance_from_Ni_to_its_4_nearest_Te_Å": [2.61, 2.623, 2.636]}, "charge_-1": {"change_in_formation_energy_meV": [-38, 0, 35], "mean_distance_from_Ni_to_its_4_nearest_Te_Å": [2.585, 2.6, 2.615]}, "(0/-1)_above_the_valence_band_eV": [1.009, 1.03, 1.05]}, "biaxial_strain_on_(0 0 1)_unless_another_is_named": {"strain_%": [-2.0, -1.0, 0.0, 1.0, 2.0], "stress_GPa": [-1.41, -0.68, 0.0, 0.64, 1.24], "volume_change_per_unit_strain": 0.93, "band_gap_eV": [2.187, 2.174, 2.156, 2.055, 1.957], "rise_of_the_valence_top_beyond_its_mean_slope_meV": [60, 29, 0, 51, 98], "what_spin–orbit_coupling_would_add_to_that_rise_meV": [3, 2, 0, -24, -44], "charge_0": {"change_in_formation_energy_meV": [-36, -15, 0, -1, -6], "mean_distance_from_Ni_to_its_4_nearest_Te_Å": [2.605, 2.614, 2.623, 2.631, 2.639]}, "charge_-1": {"change_in_formation_energy_meV": [-112, -53, 0, -31, -70], "mean_distance_from_Ni_to_its_4_nearest_Te_Å": [2.582, 2.591, 2.6, 2.609, 2.617]}, "(0/-1)_above_the_valence_band_eV": [0.954, 0.992, 1.03, 1.001, 0.966]}, "uniaxial_stress_along_[1 1 0]_unless_another_is_named": {"strain_%": [-1.0, 0.0, 1.0], "stress_GPa": [-0.66, 0.0, 0.64], "volume_change_per_unit_strain": 0.46, "band_gap_eV": [2.129, 2.156, 2.106], "rise_of_the_valence_top_beyond_its_mean_slope_meV": [48, 0, 25], "what_spin–orbit_coupling_would_add_to_that_rise_meV": [-22, 0, -2], "charge_0": {"direction": ["[1 -1 0]", null, "[1 1 0]"], "change_in_formation_energy_meV": [-14, 0, -14], "mean_distance_from_Ni_to_its_4_nearest_Te_Å": [2.619, 2.623, 2.626]}, "charge_-1": {"direction": ["[1 -1 0]", null, "[1 1 0]"], "change_in_formation_energy_meV": [-66, 0, -20], "mean_distance_from_Ni_to_its_4_nearest_Te_Å": [2.595, 2.6, 2.604]}, "(0/-1)_above_the_valence_band_eV": [0.979, 1.03, 1.025]}}, "run_times": ["HSE06 relaxation and search for lower states of the perfect supercell, in the DFT code (256 atoms): 110 s on one H100.", "HSE06 relaxation and search for lower states, in the DFT code, 2 runs (256 atoms): 243 to 255 s each on one H100.", "HSE06 relaxations and searches for lower states under strain of the perfect supercell, in the DFT code, 4 runs (256 atoms): 214 to 430 s each on one H100.", "HSE06 relaxations and searches for lower states under strain, in the DFT code, 2 runs (256 atoms): 1,923 to 2,125 s each on one H100.", "DD-r²SCAN relaxation and search for lower states of the perfect supercell, in the DFT code (256 atoms): 215 s on one H200.", "DD-r²SCAN relaxation and search for lower states, in the DFT code, 2 runs (256 atoms): 473 to 495 s each on one H100.", "r²SCAN relaxation and search for lower states of the perfect supercell, in the DFT code (256 atoms): 479 s on 32 vCPUs (AMD EPYC).", "r²SCAN relaxation and search for lower states, in the DFT code, 2 runs (256 atoms): 2,802 to 3,387 s each on 32 vCPUs (AMD EPYC 9755, Intel Xeon 6975P-C)."]}